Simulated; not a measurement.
{"material": "amorphous SiO₂/largely crystalline HfO₂ with an oxide layer of 50% In and 50% Na", "family": "dipole layers between amorphous silica and largely crystalline hafnia", "design": {"dopant": "Na", "codopant": "In", "share": 50}, "added_cations_1e14_per_cm2": {"In": 3.63, "Na": 3.63}, "method": "Learned potentials made this structure. NEP89 quenched the two films, and PET-MAD relaxed them, and then, with every mass set to 25 u, melted the middle of the stack at 5000 K, held it at 3200 K for 4.5 ps, cooled it to 1400 K in 9 ps and then to 100 K, and relaxed it. r²SCAN at 500 eV (PAW, Γ point, dipole correction) then relaxed it for up to 12 steps, towards 0.12 eV/Å. Atoms tagged 0 stayed where the potentials put them, and those tagged 2 moved as one body. The undoped stacks' and crystalline oxides' values were calculated beforehand in the DFT code, with the same PAW files. A threshold shift is the vacuum step of a blank, which is the same stack with a layer of HfO₂, less this stack's.", "check_against_measurements": "This method missed its check: for six elements, differences between mean shifts were 0.32 V off, where 0.25 was allowed and predicting no change gives 0.44. That supports a large change's direction, and not its size. The other quantities are unchecked. No measured shift was compared for In. No measured shift was compared for Na.", "limits": "There is no silicon channel, gate metal or fixed charge, and the layer was put at the interface by hand. The potentials have no explicit long-range electrostatics. PET-MAD's energies favour large dipoles more than r²SCAN's do, so it probably exaggerates differences between layers. The slab's free faces can set its gap. The melt's height is fixed by an assumed volume for each oxide, which the added thickness mostly repeats.", "note": "This is one small glass. Its step scatters from glass to glass by 0.6 to 1.2 V, depending on the layer, so only the mean of many is a prediction. A state's shares are as the DFT code divides it among the atoms, and another division would give other shares.", "zero_of_the_shifts": "The blank only adds HfO₂ to HfO₂, which should shift nothing, yet its vacuum step lies 0.26 ± 0.05 V from that of the stack with no layer, for an unknown cause. So the zero of these shifts is unsure by about that much, and those from the blank were mostly more negative than the measured ones.", "threshold_shift_of_all_cells_V": {"mean": -0.918, "standard_error": 0.085, "cells": 128, "mean_from_the_stack_with_no_layer": -0.653}, "r2SCAN": {"vacuum_step_hafnia_less_silica_eV": -1.776, "slab_gap_eV": 3.088, "highest_filled_state_shares": {"Si": 0.03, "O": 0.95, "Hf": 0.0, "Na": 0.0, "In": 0.01}, "lowest_empty_state_shares": {"Si": 0.0, "O": 0.43, "Hf": 0.54, "Na": 0.0, "In": 0.03}, "threshold_shift_V": 0.615, "largest_force_left_eV_per_angstrom": 0.113, "dopants": {"In": {"effective_coordination_number": 4.52, "oxygen_bond_angstrom": 2.114, "share_of_its_oxygens_on_Si": 0.58, "share_of_its_oxygens_on_Hf": 0.47}, "Na": {"effective_coordination_number": 4.68, "oxygen_bond_angstrom": 2.446, "share_of_its_oxygens_on_Si": 0.64, "share_of_its_oxygens_on_Hf": 0.5}}, "Si_O_Si_bridges": 41, "oxygens_on_one_Si": 15, "O_O_bonds": 0}, "structure_from_the_learned_potentials": {"cell_angstrom": [10.5, 10.5, 29.0], "elements": "Si Si O O Si O Si O Si Si O O O O O O Si O O Si O O Si O O O O O Si O O O O Si O O Si Si O O Si O Si Si O O Si Si O O O O O O Si O O O O O O O Si O O Si O Si Si O O Si O O O O O O Hf O Hf O O O Hf O O O O O O O Hf O O Hf O O O Hf O Hf Hf Hf Hf O Hf O Hf Hf O Hf O O O O O Hf O O Hf Hf O O Hf Hf O O O O O O O O O Hf Hf O O O Hf O Hf Hf Na Na In Na In O O O O O Na O In O O In", "tags": "0101000011100001110111100100111111100110000111000101011000111001111011102221111221112111112212221111212212212112212121122121211112111222112111121111111111111111", "positions_angstrom": [[4.026, 0.804, 6.247], [7.383, 1.902, 12.333], [7.85, 9.579, 5.401], [8.024, 6.045, 10.035], [6.425, 9.243, 6.159], [7.815, 1.216, 8.615], [9.622, 6.257, 6.076], [5.628, 2.714, 8.894], [4.166, 7.866, 11.775], [2.253, 2.576, 11.046], [0.294, 8.155, 10.556], [0.784, 2.546, 5.556], [5.471, 4.987, 5.607], [0.204, 5.222, 5.376], [9.85, 6.064, 7.695], [6.08, 7.643, 9.716], [7.072, 2.262, 9.586], [1.714, 7.394, 15.116], [6.724, 6.075, 7.668], [6.65, 6.18, 9.29], [9.168, 4.539, 12.276], [3.419, 3.648, 10.389], [9.588, 3.406, 11.059], [9.876, 7.841, 5.729], [8.093, 5.905, 5.567], [3.002, 5.373, 14.115], [2.8, 4.302, 5.495], [1.184, 4.244, 7.569], [8.1, 4.258, 13.545], [6.56, 1.582, 10.983], [1.512, 6.553, 8.927], [2.252, 1.517, 9.823], [7.033, 0.744, 13.406], [4.594, 3.953, 9.225], [5.517, 5.118, 9.857], [3.598, 0.368, 7.78], [8.024, 10.09, 8.524], [1.689, 8.008, 9.749], [5.078, 6.619, 12.355], [4.524, 2.376, 6.091], [1.084, 0.961, 5.859], [5.212, 10.276, 5.775], [9.383, 9.387, 5.971], [6.755, 8.617, 10.814], [0.767, 2.783, 14.444], [1.937, 9.498, 9.103], [1.238, 4.073, 5.957], [2.177, 0.593, 8.569], [4.113, 4.438, 7.748], [8.512, 0.198, 15.467], [6.049, 7.687, 5.76], [3.122, 7.719, 10.564], [2.629, 0.649, 5.379], [7.843, 9.592, 10.061], [7.025, 0.083, 14.872], [6.734, 9.429, 7.761], [9.28, 9.691, 7.576], [1.032, 0.646, 7.447], [8.306, 3.282, 9.953], [10.358, 4.786, 10.008], [1.252, 6.576, 19.206], [10.432, 10.447, 5.278], [4.257, 4.004, 6.191], [5.343, 9.059, 11.597], [6.862, 3.38, 12.865], [3.108, 6.975, 14.305], [7.779, 8.055, 11.988], [0.467, 5.274, 8.589], [0.154, 7.06, 14.459], [7.547, 5.654, 14.127], [9.706, 8.292, 14.885], [6.55, 6.152, 6.074], [5.573, 9.939, 22.91], [8.038, 8.52, 21.568], [3.023, 10.063, 23.023], [6.126, 3.062, 18.674], [8.972, 2.037, 12.014], [9.544, 9.59, 18.727], [2.152, 1.249, 14.377], [0.046, 10.091, 23.066], [9.874, 1.516, 22.714], [3.184, 8.041, 13.084], [9.456, 3.137, 19.387], [4.222, 0.812, 18.436], [9.641, 4.854, 22.581], [3.909, 7.273, 18.584], [10.353, 5.662, 15.161], [2.972, 9.249, 17.134], [2.666, 1.932, 16.212], [0.369, 4.868, 20.932], [3.134, 6.72, 22.951], [8.062, 4.668, 21.397], [4.526, 9.449, 15.848], [0.638, 3.179, 22.86], [8.507, 6.546, 23.041], [6.794, 10.124, 21.34], [0.233, 0.877, 17.498], [3.598, 10.399, 14.483], [5.493, 5.296, 20.903], [9.888, 9.494, 16.48], [5.602, 1.464, 21.105], [3.907, 9.242, 19.062], [4.278, 8.403, 22.462], [1.967, 3.175, 21.334], [6.678, 7.513, 18.096], [2.79, 8.43, 21.048], [1.679, 10.126, 21.417], [9.384, 5.637, 18.372], [4.329, 1.216, 22.714], [9.288, 1.109, 19.032], [0.119, 3.495, 16.937], [9.7, 8.195, 22.618], [0.447, 6.606, 22.922], [5.319, 8.769, 20.605], [2.868, 4.968, 21.107], [2.152, 5.171, 17.227], [5.855, 1.907, 23.722], [6.236, 1.244, 18.028], [0.483, 8.002, 17.322], [8.725, 3.126, 23.422], [7.004, 6.495, 21.524], [0.518, 4.486, 18.638], [8.113, 1.036, 21.992], [1.877, 2.943, 19.217], [4.397, 5.104, 22.616], [9.813, 7.608, 18.957], [0.184, 7.016, 12.88], [2.05, 10.149, 19.381], [4.205, 7.424, 15.461], [3.554, 3.18, 22.785], [5.593, 9.231, 17.753], [0.168, 1.164, 20.924], [0.19, 8.241, 20.916], [5.626, 6.932, 22.898], [2.808, 1.312, 21.193], [1.761, 6.63, 21.353], [9.823, 2.083, 15.754], [7.36, 0.345, 19.446], [6.086, 4.459, 23.402], [0.513, 0.284, 15.052], [2.259, 1.315, 18.048], [6.54, 5.643, 17.637], [2.315, 7.167, 17.352], [6.915, 2.973, 22.483], [8.458, 5.684, 16.201], [9.961, 9.315, 12.428], [9.6, 6.563, 11.181], [4.593, 4.382, 12.475], [6.618, 7.345, 13.542], [8.226, 1.753, 17.44], [6.422, 9.032, 14.775], [8.333, 8.017, 17.216], [8.588, 3.316, 14.772], [5.949, 0.686, 15.956], [4.495, 4.817, 18.845], [7.745, 7.088, 19.699], [7.737, 4.317, 18.878], [0.666, 2.902, 11.187], [2.739, 2.066, 12.499], [1.513, 4.441, 15.359]]}, "structure_after_r2SCAN": {"cell_angstrom": [10.5, 10.5, 29.0], "elements": "Si Si O O Si O Si O Si Si O O O O O O Si O O Si O O Si O O O O O Si O O O O Si O O Si Si O O Si O Si Si O O Si Si O O O O O O Si O O O O O O O Si O O Si O Si Si O O Si O O O O O O Hf O Hf O O O Hf O O O O O O O Hf O O Hf O O O Hf O Hf Hf Hf Hf O Hf O Hf Hf O Hf O O O O O Hf O O Hf Hf O O Hf Hf O O O O O O O O O Hf Hf O O O Hf O Hf Hf Na Na In Na In O O O O O Na O In O O In", "tags": "0101000011100001110111100100111111100110000111000101011000111001111011102221111221112111112212221111212212212112212121122121211112111222112111121111111111111111", "positions_angstrom": [[4.026, 0.804, 6.247], [7.416, 2.022, 12.292], [7.85, 9.579, 5.401], [8.033, 6.091, 10.025], [6.425, 9.243, 6.159], [7.815, 1.216, 8.615], [9.622, 6.257, 6.076], [5.628, 2.714, 8.894], [4.192, 8.014, 11.7], [2.26, 2.662, 10.972], [0.26, 8.195, 10.442], [0.784, 2.546, 5.556], [5.471, 4.987, 5.607], [0.204, 5.222, 5.376], [9.85, 6.064, 7.695], [6.079, 7.662, 9.712], [7.085, 2.289, 9.558], [1.82, 7.688, 15.031], [6.724, 6.075, 7.668], [6.657, 6.2, 9.282], [9.172, 4.653, 12.225], [3.403, 3.713, 10.31], [9.602, 3.498, 11.01], [9.876, 7.841, 5.729], [8.093, 5.905, 5.567], [3.105, 5.648, 14.067], [2.8, 4.302, 5.495], [1.184, 4.244, 7.569], [8.085, 4.42, 13.476], [6.592, 1.633, 10.97], [1.532, 6.537, 8.926], [2.253, 1.526, 9.824], [7.117, 0.854, 13.356], [4.62, 3.972, 9.204], [5.54, 5.127, 9.86], [3.598, 0.368, 7.78], [8.024, 10.09, 8.524], [1.69, 8.014, 9.708], [5.079, 6.776, 12.337], [4.524, 2.376, 6.091], [1.084, 0.961, 5.859], [5.212, 10.276, 5.775], [9.383, 9.387, 5.971], [6.777, 8.648, 10.785], [0.833, 3.096, 14.362], [1.952, 9.51, 9.096], [1.238, 4.073, 5.957], [2.177, 0.593, 8.569], [4.113, 4.438, 7.748], [8.608, 0.489, 15.458], [6.049, 7.687, 5.76], [3.126, 7.749, 10.531], [2.629, 0.649, 5.379], [7.895, 9.592, 10.054], [7.138, 0.293, 14.851], [6.734, 9.429, 7.761], [9.28, 9.691, 7.576], [1.032, 0.646, 7.447], [8.311, 3.322, 9.91], [10.338, 4.819, 10.0], [1.35, 6.973, 19.106], [10.432, 10.447, 5.278], [4.257, 4.004, 6.191], [5.376, 9.187, 11.508], [6.873, 3.493, 12.822], [3.205, 7.252, 14.225], [7.777, 8.106, 11.982], [0.467, 5.274, 8.589], [0.262, 7.344, 14.366], [7.541, 5.821, 14.046], [9.868, 8.639, 14.716], [6.55, 6.152, 6.074], [5.691, 10.392, 22.794], [8.157, 8.973, 21.451], [3.141, 10.516, 22.907], [6.212, 3.459, 18.53], [9.004, 2.156, 11.993], [9.621, 9.966, 18.572], [2.24, 1.571, 14.316], [0.164, 10.544, 22.95], [9.993, 1.969, 22.597], [3.253, 8.322, 13.01], [9.54, 3.528, 19.323], [4.343, 1.177, 18.281], [9.76, 5.307, 22.464], [3.972, 7.637, 18.534], [10.446, 5.991, 15.144], [3.066, 9.57, 17.042], [2.766, 2.351, 16.116], [0.481, 5.304, 20.826], [3.252, 7.173, 22.834], [8.181, 5.121, 21.28], [4.611, 9.766, 15.769], [0.756, 3.632, 22.743], [8.626, 6.999, 22.925], [6.912, 10.577, 21.224], [0.376, 1.267, 17.435], [3.689, 10.729, 14.424], [5.625, 5.717, 20.787], [10.065, 9.82, 16.329], [5.72, 1.917, 20.988], [4.012, 9.608, 18.958], [4.396, 8.855, 22.345], [2.086, 3.628, 21.218], [6.838, 7.877, 17.902], [2.908, 8.882, 20.931], [1.797, 10.579, 21.3], [9.472, 6.025, 18.285], [4.448, 1.669, 22.598], [9.407, 1.494, 18.921], [0.182, 3.863, 16.859], [9.818, 8.648, 22.502], [0.566, 7.059, 22.806], [5.427, 9.217, 20.516], [2.986, 5.42, 20.99], [2.235, 5.514, 17.143], [5.973, 2.359, 23.606], [6.35, 1.649, 17.908], [0.6, 8.344, 17.219], [8.843, 3.579, 23.306], [7.122, 6.947, 21.407], [0.611, 4.884, 18.53], [8.231, 1.489, 21.876], [1.994, 3.374, 19.117], [4.515, 5.556, 22.499], [9.914, 8.004, 18.84], [0.293, 7.16, 12.795], [2.181, 10.583, 19.274], [4.316, 7.724, 15.365], [3.672, 3.633, 22.668], [5.691, 9.556, 17.667], [0.283, 1.597, 20.804], [0.297, 8.676, 20.8], [5.744, 7.385, 22.781], [2.926, 1.764, 21.076], [1.879, 7.083, 21.236], [9.911, 2.408, 15.699], [7.466, 0.769, 19.334], [6.204, 4.912, 23.285], [0.631, 0.604, 15.004], [2.381, 1.742, 17.961], [6.654, 5.994, 17.527], [2.411, 7.504, 17.266], [7.033, 3.426, 22.366], [8.537, 5.888, 16.088], [9.942, 9.482, 12.217], [9.59, 6.649, 11.178], [4.574, 4.556, 12.388], [6.58, 7.526, 13.554], [8.351, 2.158, 17.345], [6.539, 9.239, 14.806], [8.499, 8.325, 17.054], [8.612, 3.553, 14.73], [6.052, 0.973, 15.87], [4.622, 5.233, 18.702], [7.83, 7.532, 19.566], [7.831, 4.702, 18.814], [0.676, 2.952, 11.138], [2.802, 2.261, 12.439], [1.602, 4.745, 15.281]]}, "run_times": ["melt and quench of 2 cells with the learned potential PET-MAD, 64 runs (160 atoms): 1,886 to 6,805 s each on 4 vCPUs (AMD EPYC, Intel Xeon).", "r²SCAN relaxation, 128 runs (160 atoms): 115 to 591 s each on 16 vCPUs (AMD EPYC, Intel Xeon).", "HSE06 single point, 4 runs (160 atoms): 429 to 851 s each on 16 vCPUs (AMD EPYC, Intel Xeon)."]}